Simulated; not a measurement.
{"material": "amorphous SiO₂/largely crystalline HfO₂ with an oxide layer of 75% Yb and 25% Mg", "family": "dipole layers between amorphous silica and largely crystalline hafnia", "design": {"dopant": "Mg", "codopant": "Yb", "share": 75}, "added_cations_1e14_per_cm2": {"Mg": 1.81, "Yb": 5.44}, "method": "Learned potentials made this structure. NEP89 quenched the two films, and PET-MAD relaxed them, and then, with every mass set to 25 u, melted the middle of the stack at 5000 K, held it at 3200 K for 4.5 ps, cooled it to 1400 K in 9 ps and then to 100 K, and relaxed it. r²SCAN in VASP at 420 eV (PAW, Γ point, dipole correction) then relaxed it for up to 12 steps, towards 0.12 eV/Å. Atoms tagged 0 stayed where the potentials put them, and those tagged 2 moved as one body. A threshold shift is the vacuum step of a blank, which is the same stack with a layer of HfO₂, less this stack's. The learned potential is poor for open 4f shells, so it melted Lu in place of Yb, and only the DFT relaxation tells the two apart. There Yb is trivalent, with its 4f electrons held in the core, so their levels are left out of the gap. Our DFT code has no PAW file of Eu, Gd or Yb with 4f in the core, so VASP calculated these cells. The undoped ones are our DFT code's.", "check_against_measurements": "This method missed its check: for six elements, differences between mean shifts were 0.32 V off, where 0.25 was allowed and predicting no change gives 0.44. That supports a large change's direction, and not its size. The other quantities are unchecked. No measured shift was compared for Yb.", "limits": "There is no silicon channel, gate metal or fixed charge, and the layer was put at the interface by hand. The potentials have no explicit long-range electrostatics. PET-MAD's energies favour large dipoles more than r²SCAN's do, so it probably exaggerates differences between layers. The slab's free faces can set its gap. The melt's height is fixed by an assumed volume for each oxide, which the added thickness mostly repeats.", "note": "This is one small glass. Its step scatters from glass to glass by 0.6 to 1.2 V, depending on the layer, so only the mean of many is a prediction. A state's shares are of its weight inside VASP's PAW spheres, and another division would give other shares.", "zero_of_the_shifts": "The blank only adds HfO₂ to HfO₂, which should shift nothing, yet its vacuum step lies 0.26 ± 0.05 V from that of the stack with no layer, for an unknown cause. So the zero of these shifts is unsure by about that much, and those from the blank were mostly more negative than the measured ones.", "threshold_shift_of_all_cells_V": {"mean": -0.277, "standard_error": 0.067, "cells": 126, "mean_from_the_stack_with_no_layer": -0.003}, "r2SCAN": {"vacuum_step_hafnia_less_silica_eV": -0.912, "slab_gap_eV": 3.988, "highest_filled_state_shares": {"Si": 0.0, "O": 0.9, "Hf": 0.06, "Yb": 0.04, "Mg": 0.0}, "lowest_empty_state_shares": {"Si": 0.0, "O": 0.25, "Hf": 0.75, "Yb": 0.0, "Mg": 0.0}, "threshold_shift_V": -0.929, "largest_force_left_eV_per_angstrom": 0.139, "dopants": {"Mg": {"effective_coordination_number": 4.25, "oxygen_bond_angstrom": 2.007, "share_of_its_oxygens_on_Si": 0.62, "share_of_its_oxygens_on_Hf": 0.5}, "Yb": {"effective_coordination_number": 5.29, "oxygen_bond_angstrom": 2.207, "share_of_its_oxygens_on_Si": 0.57, "share_of_its_oxygens_on_Hf": 0.63}}, "Si_O_Si_bridges": 37, "oxygens_on_one_Si": 21, "O_O_bonds": 0}, "structure_from_the_learned_potentials": {"cell_angstrom": [10.5, 10.5, 29.0], "elements": "Si O O O O Si Si O O O Si O Si O O Si Si O Si Si O O O O O O O Si O O Si O O O O O O O Si O Si Si O O Si O Si O O O O Si O O O O Si O O O Si O O Si O O Si O O Si Si Si O O O O Hf O O Hf Hf O O O O O Hf O O O O O Hf O O O Hf O O O O O O Hf O O Hf Hf Hf O O O O O Hf O O Hf Hf Hf O O Hf O O Hf O O O O Hf Hf O O Hf O Hf O Hf Hf O Hf Hf O Yb Mg O O Yb O O O O Yb Yb Yb O O Mg Yb O O O", "tags": "1111101001001000110101010100110100111100100110101001001000011110010110111121112112111211121211222122111121221212211111122222212121221122221222221111111111111111111", "positions_angstrom": [[8.023, 5.694, 10.102], [6.857, 7.646, 16.207], [0.999, 7.804, 11.323], [7.884, 9.867, 15.282], [7.219, 7.314, 13.585], [1.683, 9.349, 5.969], [0.335, 6.781, 10.361], [3.358, 4.165, 8.565], [4.925, 0.256, 5.727], [9.07, 9.786, 10.767], [9.61, 0.079, 6.153], [5.833, 0.377, 8.193], [7.058, 1.259, 12.612], [0.012, 7.313, 8.845], [5.95, 8.423, 5.397], [5.747, 9.278, 8.463], [8.243, 2.486, 10.075], [3.976, 6.326, 9.804], [7.364, 8.308, 6.241], [3.49, 1.764, 11.504], [2.105, 6.207, 7.812], [0.314, 2.501, 14.164], [8.967, 1.576, 5.975], [9.572, 8.741, 13.373], [4.511, 8.769, 7.518], [2.949, 2.855, 12.456], [7.072, 8.589, 7.825], [4.584, 9.181, 5.924], [9.704, 1.906, 10.516], [0.476, 0.469, 12.281], [1.116, 0.447, 8.274], [8.075, 4.098, 10.323], [8.209, 4.13, 6.666], [3.106, 8.949, 5.246], [1.894, 0.982, 18.377], [8.298, 5.42, 15.227], [6.578, 10.169, 12.593], [5.508, 8.658, 9.924], [8.014, 2.541, 6.897], [8.266, 6.064, 8.566], [2.254, 6.031, 16.304], [0.682, 6.831, 7.441], [0.907, 7.991, 6.362], [5.718, 5.656, 15.132], [7.135, 6.542, 14.977], [1.533, 2.036, 8.259], [10.152, 1.216, 13.512], [8.243, 2.182, 8.469], [1.384, 5.472, 10.145], [2.145, 10.183, 7.281], [6.48, 2.259, 6.49], [10.216, 0.369, 10.768], [10.131, 0.107, 7.711], [10.202, 5.732, 6.785], [6.275, 2.237, 13.612], [7.892, 6.78, 6.072], [8.597, 5.654, 7.016], [3.987, 2.076, 7.299], [8.492, 9.428, 5.834], [9.257, 6.427, 10.923], [0.051, 8.702, 17.313], [6.641, 6.443, 10.628], [7.109, 1.793, 11.025], [5.31, 1.259, 6.931], [0.48, 10.253, 5.275], [3.541, 1.974, 9.937], [3.064, 2.584, 8.497], [1.038, 0.057, 9.841], [4.879, 9.526, 15.107], [2.675, 5.5, 9.132], [5.122, 7.176, 10.582], [9.292, 9.277, 14.86], [4.043, 0.388, 11.94], [1.837, 3.544, 19.068], [2.008, 9.174, 21.94], [9.912, 10.229, 17.396], [5.787, 7.973, 19.86], [3.068, 7.374, 15.918], [9.007, 9.174, 21.939], [6.292, 9.781, 16.509], [1.066, 2.004, 19.851], [3.759, 8.848, 23.753], [3.312, 5.293, 17.371], [0.268, 5.47, 20.121], [9.756, 1.922, 19.041], [2.004, 1.202, 21.739], [4.538, 9.323, 13.123], [9.928, 8.0, 18.623], [4.354, 2.612, 19.038], [5.507, 3.922, 21.939], [10.292, 0.156, 14.806], [9.008, 3.926, 21.942], [3.286, 2.25, 17.323], [2.807, 7.564, 19.36], [3.757, 1.155, 23.693], [0.256, 6.407, 23.704], [3.759, 10.287, 22.222], [2.262, 0.969, 15.782], [7.258, 6.406, 23.698], [2.009, 3.926, 21.937], [0.467, 10.226, 20.128], [6.9, 10.131, 20.179], [3.803, 4.982, 20.174], [5.615, 0.964, 19.23], [0.26, 3.596, 23.752], [5.551, 6.275, 18.821], [5.507, 7.702, 23.329], [0.257, 10.289, 22.223], [5.585, 4.27, 19.378], [7.256, 3.596, 23.754], [7.391, 5.041, 20.138], [0.257, 8.85, 23.752], [9.005, 1.202, 21.742], [1.643, 9.033, 17.368], [2.211, 9.409, 19.334], [1.346, 3.133, 16.602], [9.046, 4.804, 18.064], [8.183, 2.96, 18.169], [8.979, 6.234, 19.543], [9.007, 7.702, 23.33], [9.009, 6.453, 21.745], [3.759, 6.406, 23.701], [5.507, 2.45, 23.328], [5.505, 1.201, 21.742], [0.257, 1.156, 23.695], [2.127, 5.622, 19.241], [7.256, 8.847, 23.753], [4.108, 3.112, 15.681], [5.505, 6.449, 21.745], [7.676, 7.808, 19.716], [9.008, 2.451, 23.328], [2.007, 7.703, 23.333], [6.84, 2.531, 19.666], [9.161, 2.629, 16.406], [0.258, 5.041, 22.23], [5.508, 9.172, 21.937], [3.758, 5.04, 22.228], [7.258, 1.155, 23.7], [0.364, 1.392, 16.498], [7.258, 5.038, 22.227], [2.006, 6.453, 21.748], [2.008, 2.451, 23.325], [7.259, 10.289, 22.226], [3.757, 3.597, 23.753], [6.122, 3.596, 15.304], [1.005, 8.954, 12.771], [3.903, 10.213, 20.05], [8.633, 1.304, 13.082], [8.862, 10.134, 19.302], [0.97, 6.12, 17.334], [7.275, 0.627, 17.856], [5.398, 8.77, 18.061], [6.418, 3.824, 17.453], [4.942, 6.808, 16.879], [2.327, 3.193, 14.51], [10.099, 4.694, 16.162], [4.742, 7.635, 12.068], [4.733, 0.747, 17.324], [2.848, 9.454, 15.654], [7.942, 8.466, 12.017], [2.662, 9.213, 13.683], [10.035, 8.196, 15.852], [1.678, 5.196, 15.024]]}, "structure_after_r2SCAN": {"cell_angstrom": [10.5, 10.5, 29.0], "elements": "Si O O O O Si Si O O O Si O Si O O Si Si O Si Si O O O O O O O Si O O Si O O O O O O O Si O Si Si O O Si O Si O O O O Si O O O O Si O O O Si O O Si O O Si O O Si Si Si O O O O Hf O O Hf Hf O O O O O Hf O O O O O Hf O O O Hf O O O O O O Hf O O Hf Hf Hf O O O O O Hf O O Hf Hf Hf O O Hf O O Hf O O O O Hf Hf O O Hf O Hf O Hf Hf O Hf Hf O Yb Mg O O Yb O O O O Yb Yb Yb O O Mg Yb O O O", "tags": "1111101001001000110101010100110100111100100110101001001000011110010110111121112112111211121211222122111121221212211111122222212121221122221222221111111111111111111", "positions_angstrom": [[8.052, 5.626, 10.093], [7.086, 7.283, 16.159], [1.076, 7.75, 11.282], [8.093, 9.535, 15.271], [7.5, 6.964, 13.538], [1.683, 9.349, 5.969], [0.354, 6.748, 10.346], [3.358, 4.165, 8.565], [4.925, 0.256, 5.727], [9.152, 9.698, 10.799], [9.61, 0.079, 6.153], [5.833, 0.377, 8.193], [7.179, 1.055, 12.59], [0.012, 7.313, 8.845], [5.95, 8.423, 5.397], [5.747, 9.278, 8.463], [8.307, 2.418, 10.083], [3.964, 6.316, 9.812], [7.364, 8.308, 6.241], [3.61, 1.587, 11.45], [2.105, 6.207, 7.812], [0.411, 2.451, 14.074], [8.967, 1.576, 5.975], [9.766, 8.619, 13.33], [4.511, 8.769, 7.518], [3.125, 2.617, 12.494], [7.072, 8.589, 7.825], [4.584, 9.181, 5.924], [9.766, 1.827, 10.505], [0.563, 0.379, 12.3], [1.116, 0.447, 8.274], [8.147, 4.034, 10.33], [8.209, 4.13, 6.666], [3.106, 8.949, 5.246], [2.19, 0.511, 18.431], [8.503, 5.034, 15.199], [6.71, 9.968, 12.564], [5.52, 8.595, 9.901], [8.014, 2.541, 6.897], [8.266, 6.064, 8.566], [2.454, 5.665, 16.231], [0.682, 6.831, 7.441], [0.907, 7.991, 6.362], [5.938, 5.32, 15.096], [7.374, 6.185, 14.927], [1.533, 2.036, 8.259], [10.252, 1.101, 13.573], [8.243, 2.182, 8.469], [1.361, 5.42, 10.109], [2.145, 10.183, 7.281], [6.48, 2.259, 6.49], [10.284, 0.296, 10.799], [10.131, 0.107, 7.711], [10.202, 5.732, 6.785], [6.321, 1.961, 13.589], [7.892, 6.78, 6.072], [8.597, 5.654, 7.016], [3.987, 2.076, 7.299], [8.492, 9.428, 5.834], [9.283, 6.385, 10.909], [0.337, 8.182, 17.231], [6.648, 6.327, 10.581], [7.206, 1.681, 11.038], [5.31, 1.259, 6.931], [0.48, 10.253, 5.275], [3.581, 1.935, 9.908], [3.064, 2.584, 8.497], [1.086, 0.014, 9.829], [5.088, 9.186, 15.06], [2.675, 5.5, 9.132], [5.169, 7.113, 10.563], [9.542, 9.057, 14.856], [4.168, 0.185, 11.806], [2.2, 3.059, 19.016], [2.279, 8.676, 21.856], [10.143, 9.691, 17.397], [6.062, 7.502, 19.796], [3.283, 6.998, 15.828], [9.277, 8.676, 21.855], [6.503, 9.388, 16.476], [1.36, 1.588, 19.835], [4.029, 8.35, 23.669], [3.512, 4.948, 17.319], [0.538, 4.945, 20.041], [10.179, 1.533, 18.794], [2.274, 0.704, 21.655], [4.683, 9.186, 13.097], [10.155, 7.447, 18.51], [4.658, 2.148, 19.008], [5.778, 3.425, 21.855], [10.458, 0.001, 14.839], [9.279, 3.428, 21.858], [3.519, 1.792, 17.32], [3.052, 7.098, 19.306], [4.028, 0.657, 23.609], [0.527, 5.909, 23.619], [4.03, 9.789, 22.138], [2.434, 0.563, 15.856], [7.528, 5.908, 23.614], [2.279, 3.428, 21.853], [0.673, 9.708, 20.067], [7.145, 9.61, 20.126], [4.071, 4.53, 20.102], [5.896, 0.498, 19.194], [0.531, 3.098, 23.668], [5.817, 5.817, 18.749], [5.778, 7.204, 23.245], [0.527, 9.791, 22.139], [5.858, 3.803, 19.318], [7.527, 3.098, 23.67], [7.661, 4.563, 20.069], [0.527, 8.352, 23.668], [9.276, 0.704, 21.658], [1.906, 8.588, 17.371], [2.458, 8.944, 19.327], [1.523, 2.71, 16.613], [9.308, 4.306, 17.979], [8.443, 2.471, 18.112], [9.253, 5.695, 19.445], [9.277, 7.204, 23.245], [9.279, 5.956, 21.661], [4.029, 5.908, 23.617], [5.777, 1.953, 23.244], [5.776, 0.703, 21.658], [0.528, 0.658, 23.611], [2.409, 5.161, 19.163], [7.526, 8.349, 23.669], [4.297, 2.724, 15.719], [5.776, 5.951, 21.661], [7.968, 7.318, 19.638], [9.278, 1.953, 23.244], [2.277, 7.205, 23.248], [7.128, 2.06, 19.62], [9.354, 2.135, 16.345], [0.528, 4.543, 22.146], [5.779, 8.675, 21.853], [4.029, 4.542, 22.143], [7.529, 0.657, 23.615], [0.549, 0.966, 16.722], [7.529, 4.54, 22.143], [2.277, 5.956, 21.664], [2.278, 1.953, 23.241], [7.529, 9.791, 22.141], [4.028, 3.099, 23.668], [6.289, 3.258, 15.298], [1.166, 8.884, 12.733], [4.172, 9.722, 20.005], [8.726, 1.135, 13.128], [9.084, 9.352, 19.261], [1.157, 5.756, 17.235], [7.527, 0.126, 17.852], [5.647, 8.326, 18.03], [6.686, 3.358, 17.42], [5.152, 6.441, 16.836], [2.498, 2.781, 14.542], [10.322, 4.183, 16.012], [4.868, 7.506, 12.086], [4.997, 0.314, 17.29], [3.048, 9.086, 15.629], [8.125, 8.284, 12.054], [2.821, 9.071, 13.651], [10.348, 7.884, 15.701], [1.898, 4.785, 14.983]]}, "run_times": ["melt and quench of 2 cells with the learned potential PET-MAD, 64 runs (163 atoms): 2,110 to 5,695 s each on 4 vCPUs (AMD EPYC, Intel Xeon).", "r²SCAN relaxation in VASP, 128 runs (163 atoms): 940 to 15,876 s each on 16 vCPUs (AMD EPYC, Intel Xeon).", "HSE06 single point in VASP, 4 runs (163 atoms): 1,570 to 2,206 s each on 16 vCPUs (AMD EPYC)."]}